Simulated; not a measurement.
{"material": "amorphous SiO₂/largely crystalline HfO₂ with an oxide layer of 75% Dy and 25% Tl", "family": "dipole layers between amorphous silica and largely crystalline hafnia", "design": {"dopant": "Tl", "codopant": "Dy", "share": 75}, "added_cations_1e14_per_cm2": {"Dy": 5.44, "Tl": 1.81}, "method": "Learned potentials made this structure. NEP89 quenched the two films, and PET-MAD relaxed them, and then, with every mass set to 25 u, melted the middle of the stack at 5000 K, held it at 3200 K for 4.5 ps, cooled it to 1400 K in 9 ps and then to 100 K, and relaxed it. r²SCAN in our DFT code at 500 eV (PAW, Γ point, dipole correction) then relaxed it for up to 12 steps, towards 0.12 eV/Å. Atoms tagged 0 stayed where the potentials put them, and those tagged 2 moved as one body. The undoped stacks' and crystalline oxides' values were calculated beforehand in our DFT code, with the same PAW files. A threshold shift is the vacuum step of a blank, which is the same stack with a layer of HfO₂, less this stack's. The learned potential is poor for open 4f shells, so it melted Y in place of Dy, and only the DFT relaxation tells the two apart. There Dy is trivalent, with its 4f electrons held in the core, so their levels are left out of the gap.", "check_against_measurements": "This method missed its check: for six elements, differences between mean shifts were 0.32 V off, where 0.25 was allowed and predicting no change gives 0.44. That supports a large change's direction, and not its size. The other quantities are unchecked. Measured with Dy alone, in other stacks: about −0.25 V from a 1 nm cap, of which an unknown share reached the interface (Van Elshocht et al., Journal of Vacuum Science and Technology B 27, 209, 2009). No measured shift was compared for Tl.", "limits": "There is no silicon channel, gate metal or fixed charge, and the layer was put at the interface by hand. The potentials have no explicit long-range electrostatics. PET-MAD's energies favour large dipoles more than r²SCAN's do, so it probably exaggerates differences between layers. The slab's free faces can set its gap. The melt's height is fixed by an assumed volume for each oxide, which the added thickness mostly repeats.", "note": "This is one small glass. Its step scatters from glass to glass by 0.6 to 1.2 V, depending on the layer, so only the mean of many is a prediction. A state's shares are as our DFT code divides it among the atoms, and another division would give other shares.", "caution": "Some of these results are doubtful; see the notes after them.", "zero_of_the_shifts": "The blank only adds HfO₂ to HfO₂, which should shift nothing, yet its vacuum step lies 0.26 ± 0.05 V from that of the stack with no layer, for an unknown cause. So the zero of these shifts is unsure by about that much, and those from the blank were mostly more negative than the measured ones.", "threshold_shift_of_all_cells_V": {"mean": -0.504, "standard_error": 0.078, "cells": 124, "mean_from_the_stack_with_no_layer": -0.222}, "r2SCAN": {"vacuum_step_hafnia_less_silica_eV": -2.0, "slab_gap_eV": 3.789, "highest_filled_state_shares": {"O": 0.74, "Si": 0.03, "Hf": 0.0, "Dy": 0.01, "Tl": 0.22}, "lowest_empty_state_shares": {"O": 0.39, "Si": 0.0, "Hf": 0.6, "Dy": 0.0, "Tl": 0.0}, "threshold_shift_V": 1.252, "largest_force_left_eV_per_angstrom": 0.088, "dopants": {"Dy": {"effective_coordination_number": 5.12, "oxygen_bond_angstrom": 2.266, "share_of_its_oxygens_on_Si": 0.29, "share_of_its_oxygens_on_Hf": 0.67}, "Tl": {"effective_coordination_number": 2.13, "oxygen_bond_angstrom": 2.502, "share_of_its_oxygens_on_Si": 0.75, "share_of_its_oxygens_on_Hf": 0.25}}, "Si_O_Si_bridges": 43, "oxygens_on_one_Si": 10, "O_O_bonds": 0}, "structure_from_the_learned_potentials": {"cell_angstrom": [10.5, 10.5, 29.0], "elements": "O Si Si O Si Si O O O O O O O O Si Si O Si O O Si O Si O O O O O O O O O Si Si Si Si O Si O O O O O O O O O Si Si Si O O Si O Si Si Si O O Si O Si O O O O O O O O Si O O O O Hf O Hf Hf O O Hf O O Hf O O O O O O O O O Hf O O O O Hf Hf O Hf Hf Hf O O Hf O Hf O O Hf Hf Hf O Hf O Hf Hf O Hf O O O O O O O O O O O O Hf O O Hf O O Hf Hf O O Dy Dy O O O Dy O Dy O O O Tl Dy Dy O Tl O O", "tags": "001111010100100111101010100001111000001110011111100001000101111000001001212112212111211222221112121212211222212222211212111111122121111222211212111111111111111111", "positions_angstrom": [[3.792, 8.636, 7.542], [7.759, 6.128, 5.809], [9.771, 1.139, 9.322], [0.048, 1.003, 15.56], [10.46, 8.785, 8.808], [9.077, 1.16, 16.26], [2.529, 9.743, 5.613], [4.153, 5.324, 9.777], [0.84, 8.974, 7.416], [9.689, 7.345, 8.918], [9.82, 1.981, 7.945], [0.315, 0.647, 5.925], [0.975, 8.921, 10.089], [5.934, 2.507, 5.519], [5.158, 8.145, 8.284], [5.914, 0.453, 11.812], [9.124, 2.755, 13.609], [3.142, 1.406, 8.9], [4.264, 4.594, 12.283], [5.305, 6.587, 7.901], [1.639, 10.294, 10.656], [7.894, 6.068, 7.42], [4.552, 5.78, 11.304], [7.062, 10.428, 5.473], [6.53, 3.118, 9.454], [6.581, 5.103, 5.361], [7.075, 1.338, 7.671], [5.059, 8.904, 5.236], [7.426, 7.683, 5.4], [5.19, 8.56, 9.805], [8.33, 2.692, 16.383], [6.147, 0.669, 10.228], [7.931, 3.479, 10.191], [0.003, 4.905, 5.948], [1.467, 10.311, 6.698], [2.9, 5.617, 5.742], [6.392, 8.9, 7.541], [5.436, 4.038, 5.826], [3.364, 10.436, 14.47], [3.838, 7.275, 11.666], [8.794, 2.092, 10.188], [0.161, 3.307, 5.795], [8.515, 2.015, 5.622], [7.634, 3.76, 11.757], [1.983, 10.227, 12.236], [0.582, 1.009, 10.298], [2.831, 2.84, 9.456], [7.602, 2.717, 13.095], [6.07, 1.635, 8.91], [7.073, 1.446, 6.053], [10.377, 5.223, 7.547], [4.625, 1.343, 8.25], [3.629, 8.592, 5.906], [8.7, 4.815, 9.584], [6.535, 8.962, 5.902], [9.963, 1.967, 6.325], [4.356, 5.309, 8.166], [2.4, 2.116, 13.335], [9.2, 5.596, 5.227], [3.042, 0.643, 13.082], [3.06, 0.185, 10.006], [5.255, 8.049, 11.322], [9.427, 10.069, 8.952], [1.372, 5.433, 5.274], [4.016, 4.548, 5.155], [2.956, 5.472, 7.368], [5.168, 4.098, 7.442], [2.117, 0.875, 7.772], [6.456, 3.268, 14.057], [3.246, 7.139, 5.335], [9.157, 5.873, 8.4], [7.114, 1.185, 12.606], [4.29, 7.47, 23.845], [9.6, 8.883, 18.24], [0.793, 10.284, 23.8], [6.086, 10.478, 19.699], [4.323, 9.155, 20.096], [0.792, 3.664, 22.31], [4.293, 8.916, 22.323], [7.73, 3.852, 20.209], [6.044, 5.079, 21.828], [2.47, 5.185, 19.72], [6.015, 3.789, 18.225], [4.159, 9.077, 16.472], [4.291, 3.663, 22.312], [4.221, 1.245, 19.682], [7.813, 1.154, 19.936], [6.044, 10.329, 21.838], [0.791, 5.03, 23.785], [7.79, 10.284, 23.799], [7.794, 5.031, 23.785], [2.542, 5.078, 21.829], [7.953, 6.327, 19.642], [10.283, 6.03, 17.768], [2.438, 0.169, 19.742], [7.789, 2.226, 23.841], [4.503, 1.068, 12.395], [7.789, 7.471, 23.843], [10.222, 5.217, 14.875], [6.041, 6.326, 23.415], [9.113, 4.703, 16.439], [4.29, 2.224, 23.843], [0.792, 8.918, 22.325], [0.839, 2.645, 18.317], [7.699, 2.559, 18.52], [2.542, 2.549, 22.028], [9.542, 7.803, 22.033], [7.792, 8.917, 22.324], [9.54, 10.33, 21.843], [6.151, 5.172, 19.705], [6.041, 7.803, 22.032], [2.541, 10.33, 21.84], [9.541, 6.324, 23.415], [9.54, 1.082, 23.424], [2.541, 6.326, 23.415], [0.751, 9.173, 20.215], [9.634, 5.281, 19.74], [0.792, 2.226, 23.84], [9.495, 10.344, 19.687], [6.041, 1.078, 23.422], [2.582, 4.462, 14.824], [0.817, 7.834, 18.456], [7.894, 0.129, 15.902], [6.096, 9.261, 18.051], [0.865, 3.878, 20.081], [0.682, 1.186, 19.839], [2.617, 3.863, 18.17], [9.541, 2.551, 22.029], [4.296, 10.282, 23.797], [5.546, 6.702, 18.593], [4.293, 5.03, 23.785], [4.289, 4.324, 20.182], [0.794, 6.46, 20.036], [6.108, 1.28, 18.012], [4.241, 8.191, 18.237], [9.542, 5.078, 21.827], [6.04, 2.55, 22.029], [7.79, 3.665, 22.31], [2.542, 7.804, 22.033], [2.348, 1.3, 17.845], [4.282, 2.539, 18.032], [2.542, 1.081, 23.423], [7.75, 9.173, 20.178], [0.792, 7.47, 23.844], [1.599, 5.687, 16.178], [7.689, 7.706, 17.998], [6.061, 6.588, 11.365], [2.763, 6.632, 18.307], [7.79, 6.095, 16.548], [0.642, 3.021, 14.409], [4.471, 2.086, 16.134], [4.255, 3.351, 14.066], [5.82, 9.325, 12.156], [0.564, 3.54, 16.544], [9.46, 1.151, 17.93], [8.676, 6.004, 12.897], [2.06, 9.963, 16.15], [5.694, 0.183, 16.091], [2.363, 9.256, 18.325], [1.648, 3.857, 11.009], [1.254, 7.939, 16.401], [9.394, 3.766, 18.406]]}, "structure_after_r2SCAN": {"cell_angstrom": [10.5, 10.5, 29.0], "elements": "O Si Si O Si Si O O O O O O O O Si Si O Si O O Si O Si O O O O O O O O O Si Si Si Si O Si O O O O O O O O O Si Si Si O O Si O Si Si Si O O Si O Si O O O O O O O O Si O O O O Hf O Hf Hf O O Hf O O Hf O O O O O O O O O Hf O O O O Hf Hf O Hf Hf Hf O O Hf O Hf O O Hf Hf Hf O Hf O Hf Hf O Hf O O O O O O O O O O O O Hf O O Hf O O Hf Hf O O Dy Dy O O O Dy O Dy O O O Tl Dy Dy O Tl O O", "tags": "001111010100100111101010100001111000001110011111100001000101111000001001212112212111211222221112121212211222212222211212111111122121111222211212111111111111111111", "positions_angstrom": [[3.792, 8.636, 7.542], [7.759, 6.128, 5.809], [9.767, 1.131, 9.318], [-0.071, 0.876, 15.54], [10.459, 8.781, 8.799], [8.951, 1.009, 16.234], [2.529, 9.743, 5.613], [4.144, 5.316, 9.78], [0.84, 8.974, 7.416], [9.685, 7.346, 8.916], [9.82, 1.981, 7.945], [0.315, 0.647, 5.925], [0.991, 8.91, 10.063], [5.934, 2.507, 5.519], [5.158, 8.145, 8.284], [5.904, 0.413, 11.809], [9.053, 2.703, 13.655], [3.14, 1.417, 8.89], [4.214, 4.573, 12.289], [5.305, 6.587, 7.901], [1.641, 10.281, 10.641], [7.894, 6.068, 7.42], [4.543, 5.752, 11.31], [7.062, 10.428, 5.473], [6.529, 3.107, 9.464], [6.581, 5.103, 5.361], [7.075, 1.338, 7.671], [5.059, 8.904, 5.236], [7.426, 7.683, 5.4], [5.181, 8.536, 9.811], [8.207, 2.536, 16.373], [6.132, 0.658, 10.23], [7.933, 3.473, 10.192], [0.003, 4.905, 5.948], [1.467, 10.311, 6.698], [2.9, 5.617, 5.742], [6.392, 8.9, 7.541], [5.436, 4.038, 5.826], [3.326, 10.304, 14.474], [3.857, 7.255, 11.691], [8.794, 2.084, 10.188], [0.161, 3.307, 5.795], [8.515, 2.015, 5.622], [7.635, 3.739, 11.761], [1.973, 10.151, 12.218], [0.578, 0.992, 10.297], [2.825, 2.86, 9.419], [7.551, 2.7, 13.094], [6.068, 1.628, 8.91], [7.073, 1.446, 6.053], [10.377, 5.223, 7.547], [4.625, 1.343, 8.25], [3.629, 8.592, 5.906], [8.698, 4.811, 9.583], [6.535, 8.962, 5.902], [9.963, 1.967, 6.325], [4.356, 5.309, 8.166], [2.364, 2.009, 13.355], [9.2, 5.596, 5.227], [3.017, 0.546, 13.099], [3.057, 0.214, 10.014], [5.274, 8.006, 11.318], [9.424, 10.062, 8.949], [1.372, 5.433, 5.274], [4.016, 4.548, 5.155], [2.956, 5.472, 7.368], [5.168, 4.098, 7.442], [2.117, 0.875, 7.772], [6.398, 3.286, 14.029], [3.246, 7.139, 5.335], [9.157, 5.873, 8.4], [7.082, 1.168, 12.611], [4.146, 7.335, 23.828], [9.452, 8.722, 18.239], [0.649, 10.149, 23.784], [5.952, 10.322, 19.677], [4.182, 9.0, 20.086], [0.648, 3.529, 22.294], [4.149, 8.781, 22.306], [7.593, 3.697, 20.188], [5.9, 4.944, 21.812], [2.334, 5.033, 19.704], [5.872, 3.637, 18.218], [4.014, 8.916, 16.478], [4.147, 3.528, 22.296], [4.081, 1.086, 19.656], [7.677, 1.006, 19.906], [5.9, 10.194, 21.822], [0.647, 4.895, 23.769], [7.646, 10.149, 23.783], [7.65, 4.896, 23.769], [2.398, 4.943, 21.813], [7.821, 6.166, 19.614], [10.153, 5.874, 17.757], [2.294, 0.018, 19.724], [7.645, 2.091, 23.824], [4.48, 0.981, 12.419], [7.645, 7.336, 23.827], [10.15, 5.106, 14.892], [5.897, 6.191, 23.399], [9.001, 4.561, 16.408], [4.146, 2.089, 23.827], [0.648, 8.783, 22.309], [0.707, 2.5, 18.296], [7.563, 2.408, 18.489], [2.398, 2.414, 22.011], [9.398, 7.668, 22.017], [7.648, 8.782, 22.308], [9.396, 10.195, 21.827], [6.016, 5.017, 19.691], [5.897, 7.668, 22.016], [2.397, 10.195, 21.824], [9.397, 6.19, 23.399], [9.396, 0.948, 23.408], [2.397, 6.191, 23.399], [0.617, 9.032, 20.198], [9.502, 5.131, 19.715], [0.648, 2.091, 23.823], [9.355, 10.196, 19.668], [5.897, 0.944, 23.406], [2.511, 4.329, 14.834], [0.675, 7.688, 18.433], [7.764, -0.019, 15.882], [5.956, 9.112, 18.029], [0.73, 3.733, 20.064], [0.541, 1.045, 19.818], [2.489, 3.707, 18.165], [9.397, 2.416, 22.013], [4.152, 10.147, 23.78], [5.414, 6.558, 18.602], [4.149, 4.895, 23.769], [4.151, 4.178, 20.177], [0.658, 6.315, 20.021], [5.966, 1.122, 17.999], [4.097, 8.034, 18.235], [9.398, 4.943, 21.811], [5.896, 2.416, 22.012], [7.646, 3.53, 22.294], [2.398, 7.669, 22.016], [2.214, 1.143, 17.82], [4.152, 2.379, 18.002], [2.398, 0.946, 23.406], [7.604, 9.022, 20.163], [0.648, 7.335, 23.828], [1.487, 5.56, 16.159], [7.543, 7.55, 17.984], [6.064, 6.537, 11.353], [2.632, 6.482, 18.294], [7.656, 5.929, 16.532], [0.574, 2.891, 14.41], [4.381, 1.947, 16.111], [4.19, 3.27, 14.039], [5.856, 9.281, 12.142], [0.454, 3.41, 16.533], [9.329, 0.987, 17.905], [8.485, 6.011, 13.005], [1.959, 9.817, 16.129], [5.561, 0.01, 16.084], [2.226, 9.107, 18.309], [1.645, 3.862, 10.979], [1.126, 7.808, 16.391], [9.266, 3.607, 18.389]]}, "notes_on_the_results": {"known_limit": "Where our DFT code holds a lanthanide's 4f shell in the core, it uses pslibrary's PAW files with an added f projector. That projector was set by agreement with VASP, so a repeat in VASP isn't wholly independent. "}, "run_times": ["melt and quench of 2 cells with the learned potential PET-MAD, 64 runs (162 atoms): 2,609 to 7,715 s each on 4 vCPUs (AMD EPYC, Intel Xeon).", "r²SCAN relaxation in our DFT code, 124 runs (162 atoms): 99 to 851 s each on 16 vCPUs (AMD EPYC, Intel Xeon).", "HSE06 single point in our DFT code, 4 runs (162 atoms): 441 to 795 s each on 16 vCPUs (AMD EPYC, Intel Xeon)."]}